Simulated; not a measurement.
{"formula": "SrMnNiP2", "space_group": "I-4m2", "property": "surface energy and work function", "of": {"face": "(0 0 1)", "termination": "half a plane of Sr, with P at 1.72 Å beneath it as cut"}, "method": {"name": "r²SCAN on a slab", "program": "dft", "known_error": "In our r²SCAN tests on four faces of Fe and Ni, work functions were 0.25 to 1.0 eV too low, and Fe's mean surface energy matched measurement; other magnets' are untested."}, "notes": ["The slab was started in the crystal's magnetic order, and no other was tried at the face.", "The surface stress is rough: in our test on one face of a metal, it went from 0.8 to 1.9 N/m with the mesh and the thickness.", "The moments are sizes, for each element's outermost atoms, however deep those lie. Each is within a sphere whose radius is about 0.4 of its atom's shortest bond, so a change in that bond at the face changes the value by that alone.", "The cut leaves half of one plane on each side, and a face that ends in a whole plane can have very different values.", "The cut breaks 26.4 Sr–P (3.25 Å) bonds per nm², for the two new faces together.", "The slab is bare and stoichiometric. A learned potential (PET-OMat) chose its cut and starting positions, from which r²SCAN relaxed it. A reconstruction may have been missed, and no other thickness was tried.", "The remaining notes are on the crystal's structure and ground state.", "r²SCAN can give a metal moments that are too large, or that the real one lacks, and can choose the wrong order."], "caution": "Some of these results are doubtful; see the notes after them.", "values": {"surface_energy_J_per_m2": 0.82, "work_function_eV": 1.56, "tensile_surface_stress_averaged_over_directions_N_per_m": 0.6, "outer_atoms_move_out_from_slab_middle_A": {"Sr": -0.41}, "moment_within_spheres_of_topmost_atoms_μB": {"Mn": 3.19}, "their_moment_within_spheres_in_the_crystal_μB": {"Mn": 3.16}}, "structure": {"cell": {"a": 3.894, "c": 11.815}, "sites": [["Sr", "2a", 0, 0, 0], ["Mn", "2c", 0, 0.5, 0.25], ["Ni", "2d", 0, 0.5, 0.75], ["P", "4e", 0, 0, 0.3542]], "relaxed_in": "r²SCAN", "starting_structure": "a calculated one from the Open Quantum Materials Database", "slab": {"atoms": 20, "thickness_A": 11.8, "surface_cell": {"a": 5.51, "b": 5.51, "gamma": 90.0}}}, "ground_state": {"method": "r²SCAN", "program": "dft", "energy_above_hull_meV_per_atom": 38, "magnetic_order": "ferromagnetic"}, "notes_on_the_results": {"notes": ["Those differ slightly, which adds to the error of any difference between the runs, and can by itself fail a check."]}, "run_times": {"this_property": ["The learned potential PET-OMat, first guess at the structure, which DFT may not use (5 atoms): 15 s on 4 vCPUs (AMD EPYC).", "The learned potential PET-OMat, screening and relaxations of candidate slabs, 3 runs (at most 96 atoms): from 32 s (1 face) to 1.7 min (12 faces) on 16 vCPUs (AMD EPYC), summing to 2.9 min.", "r²SCAN relaxation in a fixed cell, 4 runs (spin-polarised, cell with vacuum): from 54 s (20 atoms, 49 k-points, 5 steps) to 2.3 min (30 atoms, 30 k-points, 6 steps) on 16 vCPUs, summing to 5.4 min.", "r²SCAN single point (20 atoms, 100 k-points, spin-polarised, cell with vacuum): 94 s on 16 vCPUs (AMD EPYC).", "r²SCAN single point, 7 runs (spin-polarised): from 36 s (10 atoms, 1,100 k-points) to 2.8 min (30 atoms, 63 k-points, cell with vacuum) on 16 vCPUs, summing to 8.4 min.", "Together these used 4.9 vCPU-hours.", "These runs were for 4 cuts of its faces together."]}}